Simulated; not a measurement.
{"formula": "Pd3Te2", "space_group": "Cmcm", "property": "Raman spectrum", "method": {"name": "harmonic modes at Γ, from force constants by perturbation theory in r²SCAN", "program": "The DFT code, with our own scripts for the modes and their symmetries", "known_error": "In our tests on 8 metals, half of 23 measured Raman lines were met within 2.1%, but three were 13 to 15% off."}, "notes": ["Only a few kinds of bond are examined in naming a mode's motion, so it may also stretch others.", "The lines' areas aren't calculated.", "The k-points can move a metal's low modes far: in our tests a denser mesh raised one by half in one metal, and made a large imaginary one real in another.", "The values leave out spin–orbit coupling.", "The remaining notes are on the crystal's structure and ground state.", "A real form can lie above another if it is made at high pressure or temperature. DFT can also misrank two forms, as r²SCAN puts rutile above anatase, and hcp Co above bcc."], "caution": "Some of these results are doubtful; see the notes after them.", "values": {"lines_allowed_by_symmetry": 12, "strongest_line_cm-1": null, "strongest_line_percent_of_area": null, "strongest_line_efficiency_1e-9_per_cm_per_sr": null, "total_efficiency_1e-9_per_cm_per_sr": null, "lines": [{"frequency_cm-1": 43, "symmetry": "B1g", "kinetic_energy_and_motion": "Pd 67%, Te 33%"}, {"frequency_cm-1": 69, "symmetry": "Ag", "kinetic_energy_and_motion": "Pd 71%, Te 29%"}, {"frequency_cm-1": 76, "symmetry": "B3g", "kinetic_energy_and_motion": "Pd 86%"}, {"frequency_cm-1": 89, "symmetry": "B3g", "kinetic_energy_and_motion": "Pd 98%"}, {"frequency_cm-1": 91, "symmetry": "B1g", "kinetic_energy_and_motion": "Pd 100%"}, {"frequency_cm-1": 93, "symmetry": "B2g", "kinetic_energy_and_motion": "Pd 100%"}, {"frequency_cm-1": 118, "symmetry": "Ag", "kinetic_energy_and_motion": "Pd 75%, Te 25%"}, {"frequency_cm-1": 119, "symmetry": "B3g", "kinetic_energy_and_motion": "Pd 97%"}, {"frequency_cm-1": 128, "symmetry": "Ag", "kinetic_energy_and_motion": "Pd 96%"}, {"frequency_cm-1": 141, "symmetry": "B1g", "kinetic_energy_and_motion": "Te 67%, Pd 33%; stretches Pd–Te"}, {"frequency_cm-1": 163, "symmetry": "B3g", "kinetic_energy_and_motion": "Te 81%, Pd 19%; stretches Pd–Te"}, {"frequency_cm-1": 177, "symmetry": "Ag", "kinetic_energy_and_motion": "Pd 57%, Te 43%; stretches Pd–Te"}], "optical_modes_by_where_symmetry_allows_them": {"Raman": "4Ag + 3B1g + B2g + 4B3g", "infrared": "5B1u + 5B2u + 3B3u", "neither Raman nor infrared": "2Au"}}, "structure": {"cell": {"a": 3.895, "b": 12.776, "c": 7.969}, "sites": [["Pd", "4c", 0, 0.4666, 0.25], ["Pd", "8f", 0, 0.3371, 0.5684], ["Te", "4a", 0, 0, 0], ["Te", "4c", 0, 0.2587, 0.25]], "relaxed_in": "r²SCAN", "starting_structure": "a calculated one from the Materials Project"}, "ground_state": {"method": "r²SCAN", "program": "dft", "energy_above_hull_meV_per_atom": 63, "magnetic_order": "none"}, "notes_on_the_results": {"notes": ["In r²SCAN the crystal has no gap, so any laser would be in resonance.", "A separate calculation of its harmonic spectrum, by frozen waves, found no imaginary mode at its own wavevectors.", "The remaining notes are on the crystal's structure and ground state.", "The crystal lies 63 meV per atom above another structure of this formula, one from OQMD in space group R32."]}, "run_times": {"this_property": ["r²SCAN DFPT Γ-point phonons with their ground state (10 atoms, 540 k-points): 31 min on 16 vCPUs (AMD EPYC)."]}}